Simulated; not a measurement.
{"formula": "AgSbO3", "space_group": "R-3", "property": "Seebeck coefficient against doping and temperature", "of": {"carriers": "electrons"}, "method": {"name": "Boltzmann equation at a constant relaxation time, on HSE06's bands with spin–orbit coupling, as our own script fitted them to its levels and r²SCAN's", "program": "The DFT code and BoltzTraP2 26.3.1", "known_error": "In our tests on 16 doped crystals with gaps under 1 eV in r²SCAN, it missed 66 measured coefficients by 20 μV/K in the median, and nine in ten by under 70."}, "notes": ["BoltzTraP2 interpolated the bands from 277 k-points that symmetry leaves distinct, and misses further points near the edges by about 1 meV.", "Each mass is that of one parabolic band with as many electrons and the same conductivity or Seebeck coefficient.", "The values without an axis are for grains of all orientations side by side.", "While one sign of carrier conducts, the coefficient depends on how the relaxation time changes with energy, and not on its length. The second set of values has scattering in proportion to the density of states, which in doped crystals missed measurements by more, nearly always falling short, and sometimes had the wrong sign.", "The highest power factor is sought among the dopings of 10¹⁷ to 10²¹ per cm³ that give the coefficient the carriers' own sign, and leave the Fermi level within 0.5 eV of the gap.", "Doping only moves the Fermi level in the static crystal's bands, which is crude at 10²¹ per cm³. Phonon drag and polarons are left out, and whether the crystal can be so doped or so heated isn't calculated.", "The remaining notes are on the crystal's structure and ground state.", "A real form can lie above another if it is made at high pressure or temperature. DFT can also misrank two forms, as r²SCAN puts rutile above anatase, and hcp Co above bcc.", "r²SCAN puts Cu's and Ag's filled d levels too high, so such a compound's gap is typically 0.8 to 1.5 eV too narrow, and can close."], "caution": "Some of these results are doubtful; see the notes after them.", "values": {"net_doping_per_cm3": [1e+18, 1e+19, 1e+20, 1e+21], "seebeck_coefficient_microvolt_per_K": {"300 K": [-330, -149, -40, null], "600 K": [-420, -228, -78, null], "900 K": [-474, -279, -111, null]}, "seebeck_coefficient_with_scattering_by_density_of_states_microvolt_per_K": {"300 K": [-282, -111, -23, null], "600 K": [-371, -183, -48, null], "900 K": [-423, -230, -73, null]}, "seebeck_coefficient_by_axis_microvolt_per_K": {"a": {"300 K": [-330, -149, -40, null], "600 K": [-420, -228, -78, null], "900 K": [-473, -279, -111, null]}, "c": {"300 K": [-330, -149, -40, null], "600 K": [-420, -228, -78, null], "900 K": [-474, -279, -111, null]}}, "conductivity_over_relaxation_time_1e18_per_ohm_m_s": {"300 K": [0.099, 0.98, 9.0, null], "600 K": [0.096, 0.95, 8.9, null], "900 K": [0.093, 0.93, 8.7, null]}, "conductivity_over_relaxation_time_by_axis_1e18_per_ohm_m_s": {"a": {"300 K": [0.1, 1.0, 9.3, null], "600 K": [0.1, 0.99, 9.2, null], "900 K": [0.097, 0.96, 9.1, null]}, "c": {"300 K": [0.092, 0.91, 8.4, null], "600 K": [0.089, 0.88, 8.3, null], "900 K": [0.086, 0.86, 8.1, null]}}, "fermi_level_above_the_conduction_band_bottom_eV": {"300 K": [-0.03, 0.05, 0.26, null], "600 K": [-0.12, 0.01, 0.26, null], "900 K": [-0.23, -0.04, 0.24, null]}, "conductivity_mass_in_electron_masses": {"300 K": [0.28, 0.29, 0.31, null], "600 K": [0.29, 0.3, 0.32, null], "900 K": [0.3, 0.3, 0.32, null]}, "seebeck_mass_in_electron_masses": {"300 K": [0.28, 0.28, 0.29, null], "600 K": [0.28, 0.28, 0.29, null], "900 K": [0.29, 0.29, 0.29, null]}, "highest_power_factor_over_relaxation_time_1e10_W_per_m_K2_s": {"300 K": 2.2, "600 K": 6.1, "900 K": 11}, "doping_at_that_power_factor_per_cm3": {"300 K": 1e+19, "600 K": 4e+19, "900 K": 7e+19}, "seebeck_coefficient_at_that_power_factor_microvolt_per_K": {"300 K": -136, "600 K": -131, "900 K": -134}, "gap_of_these_bands_eV": 1.79}, "structure": {"cell": {"a": 5.341, "c": 16.773}, "sites": [["Ag", "6c", 0, 0, 0.1392], ["Sb", "6c", 0, 0, 0.3371], ["O", "18f", 0.0068, 0.3883, 0.9333]], "relaxed_in": "r²SCAN", "starting_structure": "a calculated one from the Materials Project"}, "ground_state": {"method": "r²SCAN", "program": "dft", "energy_above_hull_meV_per_atom": 19, "magnetic_order": "none"}, "notes_on_the_results": {"notes": ["The bands are r²SCAN's, corrected by a fit to HSE06's own levels at 44 k-points. Near the edges the fit misses a point that is left out of it by about 1 meV, on average.", "The bands have a gap of 1.79 eV, against a gap of 0.63 eV in r²SCAN with spin–orbit coupling.", "Within 0.3 eV of their bottom, the conduction bands have minima at Γ (one valley).", "A null Seebeck coefficient at one doping is where the Fermi level would lie over 0.5 eV beyond the gap, which wasn't calculated.", "The remaining notes are on the crystal's structure and ground state.", "The crystal lies 19 meV per atom above another structure of this formula, a measured one (COD 4336321) in space group Fd-3m."]}, "run_times": {"this_property": ["r²SCAN+SOC single point with band energies, 5 runs (10 atoms, 196 k-points): from 11 s (bands at 5 k-points) to 21 s (bands at 112 k-points) on 16 vCPUs, summing to 83 s.", "Gaussian-process model of a hybrid's correction to the bands, 3 runs: 2 s each on 4 vCPUs (Intel Xeon), summing to 6 s.", "HSE06+SOC single point with band energies, 2 runs (10 atoms, 25 k-points, light settings): 67 s (bands at 17 k-points) and 71 s (bands at 22 k-points) on 16 vCPUs (AMD EPYC).", "BoltzTraP2, band interpolation and Boltzmann transport (10 atoms, 7 bands, 277 irreducible k-points): 7 s on 4 vCPUs (Intel Xeon).", "BoltzTraP2, band interpolation and search for valleys (10 atoms, 7 bands, 277 irreducible k-points): 3 s on 4 vCPUs (Intel Xeon).", "Together these used 60 vCPU-minutes."]}}